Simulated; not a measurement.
{"reaction": "ScCl3(py) → ScCl3 + pyridine", "what": "Loss of py from trichloro(pyridine)scandium as a neutral molecule, in the gas", "ligands": {"py": "pyridine"}, "about": "Each species is calculated as one uncharged molecule in vacuum, in its lowest form found, whatever its form in a real solid, liquid or vapour. Molecules are chosen to fill series, and some have never been made.", "series": ["Loss of py from MCl3(py) as a neutral molecule, in the gas", "Loss of L from ScCl3L as a neutral molecule, in the gas"], "method": {"program": "The DFT code, in Gaussian basis sets, with all electrons and scalar relativity (X2C).", "structures": "Shapes, conformers and spins were searched with the learned potential OrbMol-v2. The lowest few of each spin were then relaxed in PBE0-D3(BJ), which also gave the harmonic vibrations. That used x2c-TZVPPall on C and H, and the energies' basis on other atoms.", "energies": "Single points on those structures, each with a search for lower electronic states, in x2c-TZVPPall (quadruple zeta from K on) with added diffuse functions, and with no counterpoise correction. Open shells are unrestricted, and so is a singlet where that lowers it. Each species has the spin that is lowest in ωB97M-V, which is the main method. ωB97M(2) is a double hybrid.", "CCSD(T)": "On restricted Hartree–Fock orbitals, in x2c-TZVPPall, plus MP2's change on going to x2c-QZVPPall with added diffuse functions. Hf to Hg instead have cc-pwCVTZ-PP and cc-pwCVQZ-PP, with core potentials. The valence is correlated, with any shells just under it, and the rest is frozen. It isn't extrapolated to a complete basis.", "thermal_terms": "An ideal gas at 1 bar, of rigid rotors with PBE0-D3(BJ)'s unscaled harmonic vibrations. The entropy of modes under about 100 cm⁻¹ is damped by Grimme's formula. Only one conformer counts, so entropies and free energies of floppy molecules are rough. All the methods share these terms, and the spin–orbit shift.", "charges_and_bond_orders": "Intrinsic charges and spin populations come from the DFT code's own form of intrinsic atomic orbitals, and bond orders are Wiberg–Mayer indices in similar orbitals.", "spin_orbit_coupling": "Only degenerate radicals' first-order lowering is counted, from their PBE0 orbitals, or for a free atom from the DFT code's built-in PBE atom."}, "check_against_measurements": "This reaction counts as unchecked, as the check had too few cases like it. On 25 measured binding enthalpies of neutral ligands (mostly CO on transition metals, and amines and ethers on group 13), ωB97M-V is off by a mean of 13 kJ/mol (12%), and misses the marks that were set beforehand.", "check_of_the_search": "Of 139 random reactions that were searched again, with 2.5 times the effort and other random starts, 0 of 263 species and 2 of 32 saddles came out over 4 kJ/mol lower. The largest fall in a barrier was 41 kJ/mol (13%). The reaction enthalpies moved by a mean of 0.1 kJ/mol (0.04%). That leaves out 1 whose repeat hadn't ended.", "products_less_reactants": {"enthalpy_at_298_K_kJ_per_mol": {"ωB97M-V": 165.9, "PBE0-D3(BJ)": 165.3, "r²SCAN-D4": 164.3, "ωB97M(2)": 172.8, "CCSD(T)": 178.7}, "agreement": "The 5 values agree on its sign. They span 14 kJ/mol, or 9% of ωB97M-V's.", "its_parts_kJ_per_mol": {"ωB97M-V electronic energy": 173.2, "spin–orbit shift": 0.0, "PBE0-D3(BJ) zero-point energy": -5.7, "heating to 298 K": -1.6}, "PBE0-D3(BJ)_entropy_at_298_K_J_per_mol_K": 153, "ωB97M-V_Gibbs_energy_at_1_bar_kJ_per_mol": {"298 K": 120, "500 K": 87, "700 K": 54}, "D3(BJ)_dispersion's_part_of_PBE0's_value_kJ_per_mol": 16.2}, "the_broken_bond_in_PBE0-D3(BJ)": {"ligand": "py", "distances_Å": {"Sc–N": 2.229}, "bond_order": 0.41, "relaxed_force_constant_N_per_m": 121, "ligand's_intrinsic_charge_e": 0.22, "ligand's_Bader_charge_e": 0.1, "electronic_energy_to_part_the_unrelaxed_fragments_kJ_per_mol": 182, "their_relaxation_afterwards_kJ_per_mol": {"the rest": -8, "the ligand": -2}}, "ceilings_on_the_rate": {"method": "A rough ceiling, as no path was searched: the equilibrium constant, times the rate at which the two products would rejoin if every collision of hard spheres 5 Å across did so, and at most kT/h. A barrier to rejoining, a change of spin or the need to line up makes the real rate lower, perhaps by powers of ten. It's the forward rate alone, in the high-pressure limit, so a small molecule at a reactor's pressure can be far slower, and a surface far faster. The rates aren't checked against measurements, and an error of 10 kJ/mol changes one 8-fold at 300 °C. The methods share their entropies, whose error can be tenfold too, and isn't in the spread.", "200 °C": {"log10_of_the_rate_per_s": {"ωB97M-V": -0.4, "PBE0-D3(BJ)": -0.3, "r²SCAN-D4": -0.2, "ωB97M(2)": -1.1, "CCSD(T)": -1.8}, "spread_across_methods_in_powers_of_ten": 1.6, "in_ωB97M-V": {"set_by": "the products' parting", "ΔH_kJ_per_mol": 163, "log10_of_the_prefactor_of_exp(−ΔH/RT)_per_s": 17.6}}, "300 °C": {"log10_of_the_rate_per_s": {"ωB97M-V": 2.8, "PBE0-D3(BJ)": 2.9, "r²SCAN-D4": 3.0, "ωB97M(2)": 2.2, "CCSD(T)": 1.7}, "spread_across_methods_in_powers_of_ten": 1.3, "in_ωB97M-V": {"set_by": "the products' parting", "ΔH_kJ_per_mol": 162, "log10_of_the_prefactor_of_exp(−ΔH/RT)_per_s": 17.6}}, "400 °C": {"log10_of_the_rate_per_s": {"ωB97M-V": 5.1, "PBE0-D3(BJ)": 5.1, "r²SCAN-D4": 5.2, "ωB97M(2)": 4.6, "CCSD(T)": 4.1}, "spread_across_methods_in_powers_of_ten": 1.1, "in_ωB97M-V": {"set_by": "the products' parting", "ΔH_kJ_per_mol": 160, "log10_of_the_prefactor_of_exp(−ΔH/RT)_per_s": 17.5}}}, "species": [{"species": "ScCl3(py)", "name": "trichloro(pyridine)scandium", "formula": "C5H5Cl3NSc", "spin": "singlet", "starts_relaxed": {"by the learned potential": 32, "by DFT, until clearly higher": 2}, "in_PBE0-D3(BJ)": {"bonds_to_the_centre": [{"ligand": "Cl", "count": 2, "distances_Å": {"Sc–Cl": 2.309}, "bond_order": 0.85, "relaxed_force_constant_N_per_m": 186, "ligand's_intrinsic_charge_e": -0.49}, {"ligand": "Cl", "count": 1, "distances_Å": {"Sc–Cl": 2.299}, "bond_order": 0.88, "relaxed_force_constant_N_per_m": 192, "ligand's_intrinsic_charge_e": -0.48}, {"ligand": "py", "count": 1, "distances_Å": {"Sc–N": 2.229}, "bond_order": 0.41, "relaxed_force_constant_N_per_m": 121, "ligand's_intrinsic_charge_e": 0.22}], "angles_degrees": {"Cl–Sc–Cl": [114, 118], "Cl–Sc–N": [100]}, "centre's_charge_e": {"intrinsic": 1.24, "Bader": 2.0}, "dipole_moment_D": 8.59, "highest_filled_level_eV": -8.37, "orbital_gap_eV": 5.71, "zero_point_energy_kJ_per_mol": 249.3, "entropy_at_298_K_J_per_mol_K": 459, "strongest_harmonic_infrared_bands_[cm⁻¹,km/mol]": [[343, 37], [450, 295], [716, 56], [1494, 41], [1679, 48]], "atoms_Å": "Sc 0.000 0.000 0.000; Cl 0.477 -1.542 -1.651; Cl 0.013 -0.717 2.184; Cl -1.548 1.638 -0.457; C 1.953 2.250 0.808; C 3.071 3.056 0.873; C 4.144 2.772 0.043; C 4.061 1.692 -0.820; C 2.908 0.932 -0.827; N 1.873 1.208 -0.026; H 1.089 2.433 1.436; H 3.094 3.888 1.562; H 5.036 3.386 0.070; H 4.875 1.436 -1.484; H 2.788 0.078 -1.482"}}, {"species": "ScCl3", "name": "scandium trichloride", "formula": "Cl3Sc", "spin": "singlet", "starts_relaxed": {"by the learned potential": 16, "by DFT, until clearly higher": 3}, "in_PBE0-D3(BJ)": {"bonds_to_the_centre": [{"ligand": "Cl", "count": 3, "distances_Å": {"Sc–Cl": 2.269}, "bond_order": 0.94, "relaxed_force_constant_N_per_m": 221, "ligand's_intrinsic_charge_e": -0.44}], "angles_degrees": {"Cl–Sc–Cl": [120]}, "centre's_charge_e": {"intrinsic": 1.32, "Bader": 2.01}, "dipole_moment_D": 0.01, "highest_filled_level_eV": -9.26, "orbital_gap_eV": 6.06, "zero_point_energy_kJ_per_mol": 9.4, "entropy_at_298_K_J_per_mol_K": 330, "strongest_harmonic_infrared_bands_[cm⁻¹,km/mol]": [[481, 384]], "atoms_Å": "Sc 0.000 0.000 0.000; Cl -1.474 -0.930 -1.454; Cl -0.661 0.530 2.105; Cl 2.135 0.407 -0.653"}}, {"species": "pyridine", "name": "pyridine", "formula": "C5H5N", "smiles": "c1ccncc1", "spin": "singlet"}], "run_times": ["search over shapes, conformers and spins, with the learned potential OrbMol-v2, 3 runs (4 to 15 atoms): 12 to 81 s each on 4 vCPUs (AMD EPYC).", "PBE0-D3(BJ) relaxations and vibrations, in the DFT code (15 atoms): 408 s on 8 vCPUs (AMD EPYC).", "single points in four functionals, with PBE0's charges and bond orders, in the DFT code (15 atoms): 180 s on 8 vCPUs (AMD EPYC).", "PBE0-D3(BJ) relaxations and vibrations, in the DFT code, 2 runs (4 to 11 atoms): 23 to 143 s each on 4 vCPUs (AMD EPYC).", "single points in four functionals, with PBE0's charges and bond orders, in the DFT code, 2 runs (4 to 11 atoms): 44 to 61 s each on 4 vCPUs (AMD EPYC).", "CCSD(T) in a triple-zeta basis, and MP2 in a quadruple-zeta one, in the DFT code, 2 runs (11 to 15 atoms): 17 to 665 s each on 16 vCPUs (AMD EPYC).", "CCSD(T) in a triple-zeta basis, and MP2 in a quadruple-zeta one, in the DFT code (4 atoms): 23 s on 8 vCPUs (AMD EPYC).", "PBE0-D3(BJ) single points of the two unrelaxed fragments, in the DFT code (4 atoms): 7 s on 4 vCPUs (AMD EPYC)."]}